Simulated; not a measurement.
{"series": "Thermal ALD from NiCl2 and Al(CH3)2Cl and then H2", "what_changes": "the film or its face", "about": "These values are gathered from the members' own records, and the series may have further members that aren't given here. A pair of members is compared in the methods that have both. The methods disagree on it if two put it in opposite orders, each by more than any stated margin, and it's otherwise too close to tell if one is within that margin. Signs are counted likewise. A percentage is null where the mean size is within the margin. Agreement between methods doesn't show that they're right.", "quantities": [{"quantity": "the lowest temperature at which the film grows, limited or not, in K", "methods_and_checks": ["Our own mean-field simulations of thermal ALD on one face of the film, every 25 °C from 50 to 650 °C, with rate constants from plane-wave DFT: rev-vdW-DF2's structures and vibrations, and each functional's single points. The model has only the film's own surface and buries free carbon only where a quantity says so, so it can miss the decomposition that ends a real window. It assumes that by-products never return, so that an uphill cycle can run, that a dose of Si or B limits itself, and that just one layer of a compound film can react in a cycle, and mixes freely. It also assumes that H and a co-reactant's own species don't crowd the precursor's, though in DFT's layers they do. Many windows rest on that, so a note gives rev-vdW-DF2's value with shared crowding where it differs. Each cycle has its own list of steps, whose choice can change a carbon-bearing precursor's growth hundreds of times, and decide whether there is any. A full layer can jam, since a step's products need their whole size in it, which can give a false lack of growth. Growth can be very sensitive to those sizes: making one residue 7% smaller cut one cycle's a hundredfold, and giving fragments that differ only in H their own sizes, in place of one, moved some onsets by over 200 K, in several functionals alike. Growth counts as the film's where it's near its composition, the precursor doesn't go on depositing with its residues, and no one foreign solid stays favoured, with over one atom a nm² of its foreign elements on the face, through all the doses (in unlimited growth, the precursor's) of the last cycle, or of most of the last ones where they swing. One usually is after some dose, so a real film may be impure. Growth doesn't count as self-limited where a longer dose of the precursor, or of a co-reactant with Al or Zn, was found to raise the deposit steeply, to several layers. All four functionals put every checked deposition from a halide, a carbonyl or RuO4 too far uphill, by about half of its enthalpy's mean size, so a lack of growth, or etching, may be false even where they agree. This model missed our pass mark against published processes (70% of each outcome right, and temperatures within 50 K, better than guessing their median and 75% in order). So did an earlier version, whose cases guided its changes. It ran at its own doses, on flat faces, and is fitted to no case, but wasn't built blind to any. Growth counted, self-limited or not, at any temperature that the paper tried, unless one foreign solid stayed favoured. The figures are rev-vdW-DF2's. Its new cases are too few for a pass. Of 6 processes that grew the metal, it grew it in 3, but all of those are just old cases with one more dose. In 6 that grew an oxide or a nitride, it grew no metal, but nothing else either. For 7 precursors, its temperatures of decomposition were a mean 219 K from the published ones (42% of the absolute temperature; +162 K with its sign), or 120 K (23%; +40 K) if their carbon can become graphite, against 85 K for guessing their median. Many of the published ones are only upper bounds, and one is disputed. On the old cases, which are no test of the changes, it grew the metal in 19 of the 24 that did (RPBE in 4, and rev-vdW-DF2 in 2 if every adsorbate crowds every other), and wrongly in 3 of the 11 that didn't. It was off by 78 K (16%; +58 K) in 18 lowest reported temperatures of growth, against 47 K for guessing, and by 267 K (50%; +255 K) in 8 of decomposition, or 126 K (24%; +37 K) with graphite, against 86 K. Temperatures outside 50 to 650 °C count as those ends, and without graphite 9 of the 15 precursors didn't decompose below 650 °C. Most of the processes that grew the metal burn the ligands of Ru, Rh or Ir, and none confirms the model's growth from a chloride, or of a silicide or an aluminide. The model also missed our pass mark on published processes for Co, Cu, Ni, Pt, W and four nitrides, with no silicide or aluminide among them. They were listed beforehand, but the model was then changed after runs on closely related cycles, and a few weren't calculated. In rev-vdW-DF2 it grew the metal in 13 of 15 that did (7 if every adsorbate crowds every other, and 4 in RPBE), though two of those were only a Cu precursor's own decomposition. The count stayed at 13 until more of nitrogen's steps were added, which made it 14, but that came after these results had been seen, so the gain is no test. It grew the metal in just 2 of 12 more that had been set aside as poorer tests. It grew a conducting nitride in 2 of 10 that did, and only from 450 °C. Of 28 that gave an oxide, another nitride or nothing, it wrongly grew the conductor in 11 (4 with that crowding), and nothing in 14. With O₂ or O₃ as the only co-reactant, all 12 processes of Co, Cu, Ni and W really gave oxides, but it gave the metal in 7. It was off by a mean 122 K (23% of the absolute temperature; +89 K with its sign) in 11 lowest reported temperatures of growth, most of all on the nitrides, against 79 K for guessing their median. In 11 temperatures of decomposition, many only bounds and none on Cu or Ni, it was off by 264 K (51%; +264 K), or 135 K (26%; +84 K) with graphite, against 66 K. Those figures count as 650 °C the 2 that didn't grow below that, and the 7 that didn't decompose (1 with graphite)."], "members": [{"member": "NiAl(100)", "note": "None up to 923 K in RPBE. With shared crowding, 598 K. The cycles already deposit from 523 K in r²SCAN+rVV10 (solid C) and 473 K in RPBE (solid C), and only the favouring of that solid keeps this from counting. How much of it would form wasn't calculated. At 300 °C rev-vdW-DF2 favours solid NiCl2 after NiCl2, by 0.06 eV an atom; and C after Al(CH3)2Cl, by 1.59 eV an atom; and C after H2, by 0.80 eV an atom. The model keeps such atoms on top, for another dose to remove, so a real film may be less pure, or that solid. For this halide the functionals may err downhill. rev-vdW-DF2's enthalpy of NiCl2(g) → Ni(s) + Cl2(g) at 25 °C is 0.29 eV, 63% under CCSD(T)'s 0.78 (which uses the metal's measured sublimation), and optB88-vdW's is near it. So their growth, above all by the precursor alone, may be false or begin too cold. Any metal from the precursor by itself grows at this compound face's rates, though it would soon cover the face, so such growth may be false. In rev-vdW-DF2 NiCl2's dose is over 10,000 times its vapour pressure at 50 to 275 °C, so it would probably just condense there. The model doesn't let it, so any growth there may be false. In rev-vdW-DF2 at 275 to 400 °C a dose converts or removes nearly all of the main solid in the one layer within reach, so with a deeper reach it might go on. Near or below the simulated amounts of C*, DFT's layers rebuild the face or react, so their saturation is unsure, and a real face may go on reacting.", "rev-vdW-DF2": 573.0, "r²SCAN+rVV10": 548.0, "optB88-vdW": 573.0}, {"member": "NiAl(110)", "note": "None up to 923 K in rev-vdW-DF2 and optB88-vdW. The cycles already deposit from 498 K in rev-vdW-DF2 (solid C) and 498 K in optB88-vdW (solid C), and only the favouring of that solid keeps this from counting. How much of it would form wasn't calculated. For this halide the functionals may err downhill. rev-vdW-DF2's enthalpy of NiCl2(g) → Ni(s) + Cl2(g) at 25 °C is 0.29 eV, 63% under CCSD(T)'s 0.78 (which uses the metal's measured sublimation), and optB88-vdW's is near it. So their growth, above all by the precursor alone, may be false or begin too cold. Any metal from the precursor by itself grows at this compound face's rates, though it would soon cover the face, so such growth may be false. In rev-vdW-DF2 NiCl2's dose is over 10,000 times its vapour pressure at 50 to 275 °C, so it would probably just condense there. The model doesn't let it, so any growth there may be false. At 250 °C in r²SCAN+rVV10 the cycles don't settle, but swing, and their mean is given. Such swings need the model's uniform layer, and may not be real. In rev-vdW-DF2 at 225 to 400 °C a dose converts or removes nearly all of the main solid in the one layer within reach, so with a deeper reach it might go on.", "r²SCAN+rVV10": 498.0, "RPBE": 648.0}, {"member": "Ni₂Al₃(10-11)", "note": "None up to 923 K in rev-vdW-DF2, r²SCAN+rVV10, optB88-vdW and RPBE. In rev-vdW-DF2 it may lie at a temperature above 673 K whose equations couldn't be integrated. The cycles already deposit from 573 K in rev-vdW-DF2 (solid C), 523 K in r²SCAN+rVV10 (solid C), 573 K in optB88-vdW (solid C) and 548 K in RPBE (solid C), and only the favouring of that solid keeps this from counting. How much of it would form wasn't calculated. For this halide the functionals may err downhill. rev-vdW-DF2's enthalpy of NiCl2(g) → Ni(s) + Cl2(g) at 25 °C is 0.29 eV, 63% under CCSD(T)'s 0.78 (which uses the metal's measured sublimation), and optB88-vdW's is near it. So their growth, above all by the precursor alone, may be false or begin too cold. Any metal from the precursor by itself grows at this compound face's rates, though it would soon cover the face, so such growth may be false. In rev-vdW-DF2 NiCl2's dose is over 10,000 times its vapour pressure at 50 to 275 °C, so it would probably just condense there. The model doesn't let it, so any growth there may be false. In rev-vdW-DF2 at 300 to 400 °C a dose converts or removes nearly all of the main solid in the one layer within reach, so with a deeper reach it might go on."}]}, {"quantity": "the lowest temperature at which the precursor by itself goes on depositing its metal, or a carbide, nitride, oxide or phosphide of it, in K", "methods_and_checks": ["Our own mean-field simulations of thermal ALD on one face of the film, every 25 °C from 50 to 650 °C, with rate constants from plane-wave DFT: rev-vdW-DF2's structures and vibrations, and each functional's single points. The model has only the film's own surface and buries free carbon only where a quantity says so, so it can miss the decomposition that ends a real window. It assumes that by-products never return, so that an uphill cycle can run, that a dose of Si or B limits itself, and that just one layer of a compound film can react in a cycle, and mixes freely. It also assumes that H and a co-reactant's own species don't crowd the precursor's, though in DFT's layers they do. Many windows rest on that, so a note gives rev-vdW-DF2's value with shared crowding where it differs. Each cycle has its own list of steps, whose choice can change a carbon-bearing precursor's growth hundreds of times, and decide whether there is any. A full layer can jam, since a step's products need their whole size in it, which can give a false lack of growth. Growth can be very sensitive to those sizes: making one residue 7% smaller cut one cycle's a hundredfold, and giving fragments that differ only in H their own sizes, in place of one, moved some onsets by over 200 K, in several functionals alike. Growth counts as the film's where it's near its composition, the precursor doesn't go on depositing with its residues, and no one foreign solid stays favoured, with over one atom a nm² of its foreign elements on the face, through all the doses (in unlimited growth, the precursor's) of the last cycle, or of most of the last ones where they swing. One usually is after some dose, so a real film may be impure. Growth doesn't count as self-limited where a longer dose of the precursor, or of a co-reactant with Al or Zn, was found to raise the deposit steeply, to several layers. All four functionals put every checked deposition from a halide, a carbonyl or RuO4 too far uphill, by about half of its enthalpy's mean size, so a lack of growth, or etching, may be false even where they agree. This model missed our pass mark against published processes (70% of each outcome right, and temperatures within 50 K, better than guessing their median and 75% in order). So did an earlier version, whose cases guided its changes. It ran at its own doses, on flat faces, and is fitted to no case, but wasn't built blind to any. Growth counted, self-limited or not, at any temperature that the paper tried, unless one foreign solid stayed favoured. The figures are rev-vdW-DF2's. Its new cases are too few for a pass. Of 6 processes that grew the metal, it grew it in 3, but all of those are just old cases with one more dose. In 6 that grew an oxide or a nitride, it grew no metal, but nothing else either. For 7 precursors, its temperatures of decomposition were a mean 219 K from the published ones (42% of the absolute temperature; +162 K with its sign), or 120 K (23%; +40 K) if their carbon can become graphite, against 85 K for guessing their median. Many of the published ones are only upper bounds, and one is disputed. On the old cases, which are no test of the changes, it grew the metal in 19 of the 24 that did (RPBE in 4, and rev-vdW-DF2 in 2 if every adsorbate crowds every other), and wrongly in 3 of the 11 that didn't. It was off by 78 K (16%; +58 K) in 18 lowest reported temperatures of growth, against 47 K for guessing, and by 267 K (50%; +255 K) in 8 of decomposition, or 126 K (24%; +37 K) with graphite, against 86 K. Temperatures outside 50 to 650 °C count as those ends, and without graphite 9 of the 15 precursors didn't decompose below 650 °C. Most of the processes that grew the metal burn the ligands of Ru, Rh or Ir, and none confirms the model's growth from a chloride, or of a silicide or an aluminide. The model also missed our pass mark on published processes for Co, Cu, Ni, Pt, W and four nitrides, with no silicide or aluminide among them. They were listed beforehand, but the model was then changed after runs on closely related cycles, and a few weren't calculated. In rev-vdW-DF2 it grew the metal in 13 of 15 that did (7 if every adsorbate crowds every other, and 4 in RPBE), though two of those were only a Cu precursor's own decomposition. The count stayed at 13 until more of nitrogen's steps were added, which made it 14, but that came after these results had been seen, so the gain is no test. It grew the metal in just 2 of 12 more that had been set aside as poorer tests. It grew a conducting nitride in 2 of 10 that did, and only from 450 °C. Of 28 that gave an oxide, another nitride or nothing, it wrongly grew the conductor in 11 (4 with that crowding), and nothing in 14. With O₂ or O₃ as the only co-reactant, all 12 processes of Co, Cu, Ni and W really gave oxides, but it gave the metal in 7. It was off by a mean 122 K (23% of the absolute temperature; +89 K with its sign) in 11 lowest reported temperatures of growth, most of all on the nitrides, against 79 K for guessing their median. In 11 temperatures of decomposition, many only bounds and none on Cu or Ni, it was off by 264 K (51%; +264 K), or 135 K (26%; +84 K) with graphite, against 66 K. Those figures count as 650 °C the 2 that didn't grow below that, and the 7 that didn't decompose (1 with graphite)."], "members": [{"member": "NiAl(100)", "note": "For this halide the functionals may err downhill. rev-vdW-DF2's enthalpy of NiCl2(g) → Ni(s) + Cl2(g) at 25 °C is 0.29 eV, 63% under CCSD(T)'s 0.78 (which uses the metal's measured sublimation), and optB88-vdW's is near it. So their growth, above all by the precursor alone, may be false or begin too cold. Any metal from the precursor by itself grows at this compound face's rates, though it would soon cover the face, so such growth may be false. In rev-vdW-DF2 NiCl2's dose is over 10,000 times its vapour pressure at 50 to 275 °C, so it would probably just condense there. The model doesn't let it, so any growth there may be false.", "rev-vdW-DF2": 523.0, "r²SCAN+rVV10": 923.0, "optB88-vdW": 573.0, "RPBE": 898.0}, {"member": "NiAl(110)", "note": "For this halide the functionals may err downhill. rev-vdW-DF2's enthalpy of NiCl2(g) → Ni(s) + Cl2(g) at 25 °C is 0.29 eV, 63% under CCSD(T)'s 0.78 (which uses the metal's measured sublimation), and optB88-vdW's is near it. So their growth, above all by the precursor alone, may be false or begin too cold. Any metal from the precursor by itself grows at this compound face's rates, though it would soon cover the face, so such growth may be false. In rev-vdW-DF2 NiCl2's dose is over 10,000 times its vapour pressure at 50 to 275 °C, so it would probably just condense there. The model doesn't let it, so any growth there may be false.", "rev-vdW-DF2": 623.0, "r²SCAN+rVV10": 923.0, "optB88-vdW": 648.0, "RPBE": 923.0}, {"member": "Ni₂Al₃(10-11)", "note": "For this halide the functionals may err downhill. rev-vdW-DF2's enthalpy of NiCl2(g) → Ni(s) + Cl2(g) at 25 °C is 0.29 eV, 63% under CCSD(T)'s 0.78 (which uses the metal's measured sublimation), and optB88-vdW's is near it. So their growth, above all by the precursor alone, may be false or begin too cold. Any metal from the precursor by itself grows at this compound face's rates, though it would soon cover the face, so such growth may be false. In rev-vdW-DF2 NiCl2's dose is over 10,000 times its vapour pressure at 50 to 275 °C, so it would probably just condense there. The model doesn't let it, so any growth there may be false.", "rev-vdW-DF2": 473.0, "r²SCAN+rVV10": 923.0, "optB88-vdW": 573.0, "RPBE": 898.0}], "agreement": {"margin": 25.0, "all methods but RPBE": {"on_each_member's_sign": {"agree": 3, "disagree": 0}, "on_each_pair's_order": {"agree": 0, "disagree": 0, "too_close_to_tell": 3}}, "all methods": {"on_each_member's_sign": {"agree": 3, "disagree": 0}, "on_each_pair's_order": {"agree": 0, "disagree": 0, "too_close_to_tell": 3}}, "r²SCAN+rVV10 against rev-vdW-DF2": {"on_each_member's_sign": {"agree": 3, "disagree": 0}, "on_each_pair's_order": {"agree": 0, "disagree": 0, "too_close_to_tell": 3}, "mean_difference": 383.0, "mean_absolute_difference_as_percent_of_the_mean_size": 71.0}, "optB88-vdW against rev-vdW-DF2": {"on_each_member's_sign": {"agree": 3, "disagree": 0}, "on_each_pair's_order": {"agree": 2, "disagree": 0, "too_close_to_tell": 1}, "mean_difference": 58.3, "mean_absolute_difference_as_percent_of_the_mean_size": 10.8, "mean_absolute_difference_in_changes_between_members_as_percent_of_their_mean_size": 50.0}, "RPBE against rev-vdW-DF2": {"on_each_member's_sign": {"agree": 3, "disagree": 0}, "on_each_pair's_order": {"agree": 0, "disagree": 0, "too_close_to_tell": 3}, "mean_difference": 367.0, "mean_absolute_difference_as_percent_of_the_mean_size": 67.9, "mean_absolute_difference_in_changes_between_members_as_percent_of_their_mean_size": 83.3}}}, {"quantity": "the width of the film's window of self-limited growth up to 400 °C, in K (25 for each temperature in it)", "methods_and_checks": ["Our own mean-field simulations of thermal ALD on one face of the film, every 25 °C from 50 to 650 °C, with rate constants from plane-wave DFT: rev-vdW-DF2's structures and vibrations, and each functional's single points. The model has only the film's own surface and buries free carbon only where a quantity says so, so it can miss the decomposition that ends a real window. It assumes that by-products never return, so that an uphill cycle can run, that a dose of Si or B limits itself, and that just one layer of a compound film can react in a cycle, and mixes freely. It also assumes that H and a co-reactant's own species don't crowd the precursor's, though in DFT's layers they do. Many windows rest on that, so a note gives rev-vdW-DF2's value with shared crowding where it differs. Each cycle has its own list of steps, whose choice can change a carbon-bearing precursor's growth hundreds of times, and decide whether there is any. A full layer can jam, since a step's products need their whole size in it, which can give a false lack of growth. Growth can be very sensitive to those sizes: making one residue 7% smaller cut one cycle's a hundredfold, and giving fragments that differ only in H their own sizes, in place of one, moved some onsets by over 200 K, in several functionals alike. Growth counts as the film's where it's near its composition, the precursor doesn't go on depositing with its residues, and no one foreign solid stays favoured, with over one atom a nm² of its foreign elements on the face, through all the doses (in unlimited growth, the precursor's) of the last cycle, or of most of the last ones where they swing. One usually is after some dose, so a real film may be impure. Growth doesn't count as self-limited where a longer dose of the precursor, or of a co-reactant with Al or Zn, was found to raise the deposit steeply, to several layers. All four functionals put every checked deposition from a halide, a carbonyl or RuO4 too far uphill, by about half of its enthalpy's mean size, so a lack of growth, or etching, may be false even where they agree. This model missed our pass mark against published processes (70% of each outcome right, and temperatures within 50 K, better than guessing their median and 75% in order). So did an earlier version, whose cases guided its changes. It ran at its own doses, on flat faces, and is fitted to no case, but wasn't built blind to any. Growth counted, self-limited or not, at any temperature that the paper tried, unless one foreign solid stayed favoured. The figures are rev-vdW-DF2's. Its new cases are too few for a pass. Of 6 processes that grew the metal, it grew it in 3, but all of those are just old cases with one more dose. In 6 that grew an oxide or a nitride, it grew no metal, but nothing else either. For 7 precursors, its temperatures of decomposition were a mean 219 K from the published ones (42% of the absolute temperature; +162 K with its sign), or 120 K (23%; +40 K) if their carbon can become graphite, against 85 K for guessing their median. Many of the published ones are only upper bounds, and one is disputed. On the old cases, which are no test of the changes, it grew the metal in 19 of the 24 that did (RPBE in 4, and rev-vdW-DF2 in 2 if every adsorbate crowds every other), and wrongly in 3 of the 11 that didn't. It was off by 78 K (16%; +58 K) in 18 lowest reported temperatures of growth, against 47 K for guessing, and by 267 K (50%; +255 K) in 8 of decomposition, or 126 K (24%; +37 K) with graphite, against 86 K. Temperatures outside 50 to 650 °C count as those ends, and without graphite 9 of the 15 precursors didn't decompose below 650 °C. Most of the processes that grew the metal burn the ligands of Ru, Rh or Ir, and none confirms the model's growth from a chloride, or of a silicide or an aluminide. The model also missed our pass mark on published processes for Co, Cu, Ni, Pt, W and four nitrides, with no silicide or aluminide among them. They were listed beforehand, but the model was then changed after runs on closely related cycles, and a few weren't calculated. In rev-vdW-DF2 it grew the metal in 13 of 15 that did (7 if every adsorbate crowds every other, and 4 in RPBE), though two of those were only a Cu precursor's own decomposition. The count stayed at 13 until more of nitrogen's steps were added, which made it 14, but that came after these results had been seen, so the gain is no test. It grew the metal in just 2 of 12 more that had been set aside as poorer tests. It grew a conducting nitride in 2 of 10 that did, and only from 450 °C. Of 28 that gave an oxide, another nitride or nothing, it wrongly grew the conductor in 11 (4 with that crowding), and nothing in 14. With O₂ or O₃ as the only co-reactant, all 12 processes of Co, Cu, Ni and W really gave oxides, but it gave the metal in 7. It was off by a mean 122 K (23% of the absolute temperature; +89 K with its sign) in 11 lowest reported temperatures of growth, most of all on the nitrides, against 79 K for guessing their median. In 11 temperatures of decomposition, many only bounds and none on Cu or Ni, it was off by 264 K (51%; +264 K), or 135 K (26%; +84 K) with graphite, against 66 K. Those figures count as 650 °C the 2 that didn't grow below that, and the 7 that didn't decompose (1 with graphite)."], "members": [{"member": "NiAl(100)", "note": "At 300 °C rev-vdW-DF2 favours solid NiCl2 after NiCl2, by 0.06 eV an atom; and C after Al(CH3)2Cl, by 1.59 eV an atom; and C after H2, by 0.80 eV an atom. The model keeps such atoms on top, for another dose to remove, so a real film may be less pure, or that solid. For this halide the functionals may err downhill. rev-vdW-DF2's enthalpy of NiCl2(g) → Ni(s) + Cl2(g) at 25 °C is 0.29 eV, 63% under CCSD(T)'s 0.78 (which uses the metal's measured sublimation), and optB88-vdW's is near it. So their growth, above all by the precursor alone, may be false or begin too cold. Any metal from the precursor by itself grows at this compound face's rates, though it would soon cover the face, so such growth may be false. In rev-vdW-DF2 NiCl2's dose is over 10,000 times its vapour pressure at 50 to 275 °C, so it would probably just condense there. The model doesn't let it, so any growth there may be false. In rev-vdW-DF2 at 275 to 400 °C a dose converts or removes nearly all of the main solid in the one layer within reach, so with a deeper reach it might go on. Near or below the simulated amounts of C*, DFT's layers rebuild the face or react, so their saturation is unsure, and a real face may go on reacting.", "rev-vdW-DF2": 25.0, "r²SCAN+rVV10": 50.0, "optB88-vdW": 25.0, "RPBE": 0.0}, {"member": "NiAl(110)", "note": "For this halide the functionals may err downhill. rev-vdW-DF2's enthalpy of NiCl2(g) → Ni(s) + Cl2(g) at 25 °C is 0.29 eV, 63% under CCSD(T)'s 0.78 (which uses the metal's measured sublimation), and optB88-vdW's is near it. So their growth, above all by the precursor alone, may be false or begin too cold. Any metal from the precursor by itself grows at this compound face's rates, though it would soon cover the face, so such growth may be false. In rev-vdW-DF2 NiCl2's dose is over 10,000 times its vapour pressure at 50 to 275 °C, so it would probably just condense there. The model doesn't let it, so any growth there may be false. At 250 °C in r²SCAN+rVV10 the cycles don't settle, but swing, and their mean is given. Such swings need the model's uniform layer, and may not be real. In rev-vdW-DF2 at 225 to 400 °C a dose converts or removes nearly all of the main solid in the one layer within reach, so with a deeper reach it might go on.", "rev-vdW-DF2": 0.0, "optB88-vdW": 0.0, "RPBE": 50.0}, {"member": "Ni₂Al₃(10-11)", "note": "For this halide the functionals may err downhill. rev-vdW-DF2's enthalpy of NiCl2(g) → Ni(s) + Cl2(g) at 25 °C is 0.29 eV, 63% under CCSD(T)'s 0.78 (which uses the metal's measured sublimation), and optB88-vdW's is near it. So their growth, above all by the precursor alone, may be false or begin too cold. Any metal from the precursor by itself grows at this compound face's rates, though it would soon cover the face, so such growth may be false. In rev-vdW-DF2 NiCl2's dose is over 10,000 times its vapour pressure at 50 to 275 °C, so it would probably just condense there. The model doesn't let it, so any growth there may be false. In rev-vdW-DF2 at 300 to 400 °C a dose converts or removes nearly all of the main solid in the one layer within reach, so with a deeper reach it might go on.", "rev-vdW-DF2": 0.0, "r²SCAN+rVV10": 0.0, "optB88-vdW": 0.0, "RPBE": 0.0}]}]}